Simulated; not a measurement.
{"film": "amorphous SrTiO₃", "guest": "Cu", "method": "Plane-wave PAW DFT in our DFT code, at Γ, in fixed periodic cells with one added atom of the guest. Many starts were proposed by a learned potential, and r²SCAN found every structure here, with a cutoff of 330 eV, coarse grids and a held total spin. Energies are single points at those structures, with a free spin and the program's search for lower electronic states, in r²SCAN, r²SCAN+rVV10 and PBEsol at 570 eV, and in HSE06 and DD-PBE0 at 510 eV. (The cutoffs are smooth, and the program's warnings quote their upper ends, 10% higher.) Another method may prefer another site, spin or path than r²SCAN's. DD-PBE0 is PBE0 with 1/ε∞ of exact exchange, here 0.26. A full shell with a wide gap was tested for a magnetic state only in r²SCAN. There is no spin–orbit coupling, and no thermal or zero-point term. A cell's highest filled and lowest empty Kohn–Sham levels are given where they lie at the guest, shifted for its images, which can put them outside the gap.", "cells": "The film is modelled by 6 periodic cells, with no surface, which were chosen from 8 for a low energy and a wide gap. First the learned potential PET-MAD-S 1.6 quenched them from the melt at a median rate of about 60 K/ps, with springs to keep hot anions from pairing. r²SCAN, in an earlier build of our DFT code, then aged each by keeping whichever of over 100 local disturbances lowered it, and r²SCAN+rVV10 relaxed it to zero stress. This record uses 2 of them.", "check_against_measurements": "We found no measured energy of solution or charge level to check these against. Ten ions' bonds in silica, two silicate glasses and As₂Se₃ were a mean of 3.7% from those in X-ray absorption, and mostly too long, which missed our mark of 3%. The measured ions have compensating charges nearby, which these lack, and six are in a glass of another composition.", "known_errors": "Cells scatter by a median 0.14 eV, and in 10 trials another seed's first search moved the stablest energy by a mean of 0.15 eV (each about 6% of a typical one), and at worst by 0.65 eV. In cells four times as large, 9 energies at charge +1 moved by a mean of 0.02 eV (about 1%), 16 at +2 by 0.10 eV (2%), and 10 at higher charges by 0.25 eV (5%), and at worst by 0.53 eV. About a tenth of charged sites have a potential that is centred away from the guest, and can be further off. VASP's r²SCAN, at the same structures, differed from 21 energies of solution by a mean of 0.04 eV (1.5%). A search twice as hard found a site over 0.1 eV lower for 16 of 81 charges, and ended that much higher for 3. Real films have rarer and deeper sites, and other defects, than a few small cells do, and their density may differ.", "film_alone": {"atoms_in_a_cell": {"O": 63, "Sr": 21, "Ti": 21}, "density_g_per_cm3": 4.22, "r²SCAN_permittivity_at_Γ_as_a_median_of_three_cells": {"static": 15.32, "optical": 3.8}, "gap_at_Γ_eV": {"r²SCAN": 3.57, "r²SCAN+rVV10": 3.56, "PBEsol": 3.17, "HSE06": 4.8, "DD-PBE0": 5.67}}, "definitions": "An energy of solution is that of moving one atom from its own crystal (fcc Cu, relaxed in each semilocal method on a dense mesh), or from the vacuum, to the lowest site found in a cell. Any electrons go to or from the middle of that method's gap. A real contact sets another Fermi level, and each eV higher adds the charge × 1 eV, so a negative energy needn't mean that the metal dissolves. A charge is the whole cell's, and needn't be the guest's oxidation state. Its images are corrected by Kumagai and Oba's scheme. Charges from −1 to +2 were tried. A learned potential relaxed over 100 starts in a cell, in its voids and its bonds, and at each charge r²SCAN relaxed the lowest few and some others. In cell 1 r²SCAN also started from low sites found there for Zn, W and Ir. In cell 2 r²SCAN also started from low sites found there for Ir, Li and W. The guest replaces no atom, so a slow reaction with the film could end lower. A charge has values only if r²SCAN leaves no loose electron, hole or spin in the film in at least half of the cells, though the film's own bonds may take up or give a pair of electrons. A level under 0 or over the gap lies in a band. Two of the film's atoms count as bonded up to 0.33 Å over their covalent radii's sum, unless both are Si, Ge, B or P and they share two or more N, O or C neighbours. A bond is listed as broken or made only if their distance also changes by over 0.5 Å, and a metal's contacts with metals, Si or Ge aren't listed.", "stablest_charge_at_mid-gap": {"r²SCAN": "+1", "r²SCAN+rVV10": "+1", "PBEsol": "+1", "HSE06": "+1", "DD-PBE0": "+1"}, "its_mean_energy_of_solution_eV": {"from_its_crystal": {"r²SCAN": 0.39, "r²SCAN+rVV10": 0.31, "PBEsol": 0.42}, "from_the_free_atom": {"r²SCAN": -3.51, "r²SCAN+rVV10": -3.82, "PBEsol": -3.66, "HSE06": -2.89, "DD-PBE0": -2.93}}, "references'_moments_μB": {"the_free_atom": 1.0}, "mean_charge_levels_over_the_valence_edge_eV": {"r²SCAN": {"+2/+1": 1.46}, "r²SCAN+rVV10": {"+2/+1": 1.46}, "PBEsol": {"+2/+1": 0.84}, "HSE06": {"+2/+1": 2.24}, "DD-PBE0": {"+2/+1": 2.69}}, "methods_agree_on": {"the_stablest_charge": true, "the_sign_from_its_crystal": true, "the_sign_from_the_free_atom": true}, "by_charge": {"+1": {"mean_from_its_crystal_eV": {"r²SCAN": 0.39, "r²SCAN+rVV10": 0.31, "PBEsol": 0.42}, "mean_from_the_free_atom_eV": {"r²SCAN": -3.51, "r²SCAN+rVV10": -3.82, "PBEsol": -3.66, "HSE06": -2.89, "DD-PBE0": -2.93}, "r²SCAN_lowest_sites": {"cell 1": {"from_its_crystal_eV": 0.16, "charge_correction_in_that_eV": 0.09, "film's_bonds_changed": {"made": {"Sr–O": 1}}, "neighbours_Å": "O 1.79, O 1.81", "guest's_Bader_charge_e": 0.57, "cell's_moment_μB": 0, "highest_filled_level": {"over_the_film's_valence_edge_eV": 0.68, "share_on_the_guest": 0.64}, "atoms_within_3.6_Å_of_the_guest_xyz": "O 0.30 -1.24 1.26; O -0.15 1.30 -1.25; O -1.28 -1.90 -1.51; Ti 1.49 2.27 -0.70; Ti -0.51 -0.66 2.80; O -1.71 0.74 2.28; O 1.01 2.62 0.95; Sr -2.35 1.85 0.27; O 2.80 0.91 -0.70; Sr 0.37 -0.74 -2.95; Sr 0.73 -3.15 -0.24; Sr 2.75 0.04 1.75; O 0.74 0.46 3.39; Ti -2.70 -0.93 -2.06"}, "cell 2": {"from_its_crystal_eV": 0.61, "charge_correction_in_that_eV": 0.08, "film's_bonds_changed": "none", "neighbours_Å": "O 1.80, O 1.82", "guest's_Bader_charge_e": 0.6, "cell's_moment_μB": 0, "highest_filled_level": {"over_the_film's_valence_edge_eV": 0.33, "share_on_the_guest": 0.65}, "atoms_within_3.6_Å_of_the_guest_xyz": "O -0.84 0.29 -1.56; O 1.08 -0.73 1.27; O -1.40 0.69 2.15; Ti -0.93 -1.08 2.58; Sr 2.94 0.11 -0.34; Sr -1.04 -2.37 -1.52; O -0.91 -2.51 1.43; O -0.32 2.95 0.63; Ti 1.22 -2.65 1.04; O -2.71 1.64 -0.13; Ti -1.82 2.36 1.33; Ti -2.91 0.17 -1.58; Sr -0.38 2.81 -1.78; O 2.43 2.40 0.23; O -3.37 -1.07 -0.37"}}}, "+2": {"mean_from_its_crystal_eV": {"r²SCAN": 0.71, "r²SCAN+rVV10": 0.64, "PBEsol": 1.16}, "mean_from_the_free_atom_eV": {"r²SCAN": -3.19, "r²SCAN+rVV10": -3.5, "PBEsol": -2.91, "HSE06": -2.73, "DD-PBE0": -2.79}, "r²SCAN_lowest_sites": {"cell 1": {"from_its_crystal_eV": 0.56, "charge_correction_in_that_eV": 0.24, "film's_bonds_changed": {"broken": {"Sr–O": 10}, "made": {"Sr–O": 7}}, "neighbours_Å": "O 1.95, O 1.97, O 1.97, O 1.99", "guest's_Bader_charge_e": 1.13, "cell's_moment_μB": 1.0, "guest's_Hirshfeld_moment_μB": 0.62, "highest_filled_level": {"over_the_film's_valence_edge_eV": 0.5, "share_on_the_guest": 0.34}, "lowest_empty_level": {"over_the_film's_valence_edge_eV": 2.32, "share_on_the_guest": 0.58}, "atoms_within_3.6_Å_of_the_guest_xyz": "O 1.77 -0.72 0.38; O -1.71 0.58 -0.78; O 0.04 -0.89 -1.76; O -0.10 0.78 1.83; Ti -1.48 0.18 -2.62; Ti 1.93 -2.46 -0.28; Ti -0.80 -0.41 3.05; O 0.39 -3.21 0.28; O -1.70 -1.70 2.21; Sr -1.68 -2.65 -0.97; Ti 1.52 -0.38 -3.05"}, "cell 2": {"from_its_crystal_eV": 0.85, "charge_correction_in_that_eV": 0.33, "film's_bonds_changed": "none", "neighbours_Å": "O 1.91, O 1.93, O 2.04, O 2.07, O 2.30", "guest's_Bader_charge_e": 1.14, "cell's_moment_μB": 1.0, "guest's_Hirshfeld_moment_μB": 0.62, "highest_filled_level": {"over_the_film's_valence_edge_eV": -0.11, "share_on_the_guest": 0.48}, "lowest_empty_level": {"over_the_film's_valence_edge_eV": 1.66, "share_on_the_guest": 0.59}, "atoms_within_3.6_Å_of_the_guest_xyz": "O 0.53 -1.44 -1.14; O -1.18 -1.12 1.04; O -0.46 1.22 1.57; O 0.68 1.19 -1.55; O 1.69 -0.57 1.46; Ti 0.23 -0.81 2.57; Ti 1.12 -0.40 -2.53; Ti -2.28 0.42 1.71; O -2.87 1.29 0.13; Sr -0.34 3.15 0.07"}}}}, "charges_with_no_value": {"−1": "In r²SCAN an electron lies in the film, away from the guest, in most or all of the cells.", "0": "In r²SCAN an electron lies in the film, away from the guest, in most or all of the cells."}, "run_times": ["the guest's starting places, by geometry alone, 2 runs: 8 s each on 4 vCPUs (AMD EPYC).", "relaxations with a learned potential, and not DFT, 16 runs (106 atoms): 7 to 16 s each on one shared H100.", "relaxations at each charge, in r²SCAN at the searches' cutoff, in our DFT code, 2 runs (106 atoms): 764 to 2,474 s each on 16 vCPUs (AMD EPYC, AMD EPYC 9755).", "relaxations at each charge, in r²SCAN at the searches' cutoff, in our DFT code, 5 runs (106 atoms): 147 to 872 s each on 4 vCPUs (AMD EPYC, AMD EPYC 9755).", "single points in r²SCAN, then r²SCAN+rVV10, then PBEsol, with the search for lower states, in our DFT code, 6 runs (105 to 106 atoms): 117 to 1,008 s each on 8 vCPUs (AMD EPYC, Intel Xeon).", "single points in HSE06, then DD-PBE0, with the search for lower states, in our DFT code, 2 runs (105 atoms): 17 to 21 s each on one H200.", "relaxations of the film with the guest taken out, in r²SCAN at the searches' cutoff, in our DFT code, 2 runs (105 atoms): 201 to 441 s each on 4 vCPUs (Intel Xeon).", "single points in HSE06, then DD-PBE0, with the search for lower states, in our DFT code, 2 runs (106 atoms): 217 to 418 s each on 16 vCPUs (AMD EPYC, Intel Xeon).", "single points in HSE06, then DD-PBE0, with the search for lower states, in our DFT code, 2 runs (106 atoms): 27 to 39 s each on one H100.", "the free atom in r²SCAN, in our DFT code (1 atoms): 21 s on 8 vCPUs (AMD EPYC).", "the free atom in r²SCAN+rVV10, in our DFT code (1 atoms): 31 s on 8 vCPUs (AMD EPYC).", "the free atom in PBEsol, in our DFT code (1 atoms): 10 s on 8 vCPUs (AMD EPYC).", "the free atom in HSE06, in our DFT code (1 atoms): 35 s on 8 vCPUs (AMD EPYC).", "the free atom in DD-PBE0, in our DFT code (1 atoms): 70 s on 8 vCPUs (AMD EPYC).", "the guest's own crystal, relaxed in r²SCAN, in our DFT code (1 atoms): 8 s on 8 vCPUs (AMD EPYC).", "the guest's own crystal, relaxed in r²SCAN+rVV10, in our DFT code (1 atoms): 10 s on 8 vCPUs (AMD EPYC).", "the guest's own crystal, relaxed in PBEsol, in our DFT code (1 atoms): 7 s on 8 vCPUs (AMD EPYC)."]}